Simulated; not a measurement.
{"formula": "Pt6CuSn", "space_group": "Fm-3m", "property": "relaxed structure and formation energy", "method": {"name": "r²SCAN", "program": "our DFT code", "known_error": "On alloys and other crystals with few anions or none in our tests, it missed measured formation enthalpies by 0.05 eV per atom and volumes by 1.5% on average. Its competing phases and elements may have used any of our builds. Put on one zero, their energies agreed within 0.13 meV per atom in nine of ten, but about one magnetic run in fifty ended in another state."}, "notes": ["A learned potential took the relaxation's first steps, and DFT finished it. No distortion of lower symmetry was looked for, except any that an order of spins or orbitals brings, so the crystal may be unstable against one.", "The values with spin–orbit coupling rest on a further run, with no atom moved. All the others leave it out. In our tests on six compounds, our DFT code and VASP differed by 0.01 eV per atom on average in the coupling's effect on the formation energy.", "The hull is built from a list of measured and predicted phases of these elements, in the same method. Most of those were relaxed by a learned potential and then loosely by DFT, which in a few left the potential's cell as it was.", "In our tests the cohesive energies of 22 transition metals missed by 0.4 eV per atom on average, and a compound carries its elements' errors in proportion.", "The states at the Fermi level are averaged over about 0.1 eV.", "The formation energy is relative to fcc Pt, fcc Cu and grey Sn.", "r²SCAN puts grey tin, the reference for Sn, about 0.1 eV per atom too far below white tin, the metal (against the real difference in Mehl et al., arXiv:2010.07168). So a metal's formation energy can be about 0.1 eV too high for each Sn atom, as our fit to measured intermetallics also finds, with a wide scatter. That changes its energy above the hull only where elemental Sn is a competing phase."], "structure": {"cell": {"a": 7.9}, "sites": [["Pt", "24d", 0, 0.25, 0.25], ["Cu", "4a", 0, 0, 0], ["Sn", "4b", 0.5, 0.5, 0.5]], "relaxed_in": "r²SCAN", "before_relaxation": {"source": "a calculated one, made by putting other elements into a structure from the Materials Project or the Crystallography Open Database and relaxing it with the learned potential PET-OMat", "space_group": "Fm-3m", "cell": {"a": 7.96}, "sites": [["Pt", "24d", 0, 0.25, 0.25], ["Cu", "4a", 0, 0, 0], ["Sn", "4b", 0.5, 0.5, 0.5]]}}, "values": {"formation_energy_eV_per_atom": -0.237, "energy_above_hull_meV_per_atom": 30, "cohesive_energy_eV_per_atom": 5.39, "band_gap_eV": 0.0, "states_at_fermi_level_per_eV_per_atom": 0.84, "unenhanced_sommerfeld_coefficient_mJ_per_K2_per_mol_of_atoms": 1.98, "density_g_per_cm3": 18.22, "volume_Å3_per_atom": 15.41, "magnetic_order": "none", "formation_energy_with_spin_orbit_eV_per_atom": -0.206, "band_gap_with_spin_orbit_eV": 0.0, "states_at_fermi_level_with_spin_orbit_per_eV_per_atom": 0.85, "dimensions_of_bonding": 3, "is_polar": false, "nearest_neighbours_Å": {"Pt–Cu": 2.79, "Pt–Pt": 2.79, "Pt–Sn": 2.79}, "neighbours": {"Pt": "8 Pt at 2.79 Å, 2 Cu at 2.79 Å and 2 Sn at 2.79 Å [cuboctahedron]", "Cu": "12 Pt at 2.79 Å [cuboctahedron]", "Sn": "12 Pt at 2.79 Å [cuboctahedron]"}, "shortest_distances_of_other_pairs_Å": {"Cu–Sn": 3.95}, "lowest_mixture_of_other_formulas": [{"formula": "Pt3Cu", "space_group": "Cmmm", "share_of_atoms": 0.5, "formation_energy_eV_per_atom": -0.141, "structure_is_from": "Alexandria"}, {"formula": "Pt3Sn", "space_group": "Pm-3m", "share_of_atoms": 0.5, "formation_energy_eV_per_atom": -0.393, "structure_is_from": "the Materials Project"}], "energy_above_that_mixture_meV_per_atom": 30}, "notes_on_the_results": {"notes": ["Another structure of this formula, one from Alexandria in space group P4/mmm, lies 6 meV per atom above the crystal.", "No lower state came from starting with parallel or opposed spins."]}, "run_times": {"relaxation_and_ground_state": ["The learned potential PET-MAD, first guess at the structure, which DFT may not use (8 atoms): 12 s on 4 vCPUs (AMD EPYC).", "Our DFT code, r²SCAN single point, 12 runs: from 3 s (8 atoms, 7×7×7 k-mesh, light settings) to 85 s (16 atoms, 216 k-points, spin-polarised, light settings) on 4 vCPUs, summing to 4.5 min.", "Our DFT code, r²SCAN relaxation (8 atoms, 7×7×7 k-mesh, 4 steps): 5 s on 4 vCPUs (Intel Xeon 6975P-C).", "Our DFT code, r²SCAN single point with band energies (8 atoms, 7×7×7 k-mesh, bands at 72 k-points): 13 s on 4 vCPUs (Intel Xeon Platinum 8375C).", "Our DFT code, r²SCAN single point with density of states (8 atoms, 6×6×6 k-mesh, 12×12×12 k-mesh for the density of states): 5 s on 4 vCPUs (Intel Xeon 6975P-C).", "Our DFT code, r²SCAN+SOC single point with density of states (8 atoms, 6×6×6 k-mesh, 12×12×12 k-mesh for the density of states): 19 s on 4 vCPUs (Intel Xeon 6975P-C).", "Together these used 22 vCPU-minutes."]}}